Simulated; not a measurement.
{"film": "WSi2", "face": "tetragonal WSi₂(112)", "precursor": "W((CH3)3CN)2(N(CH3)2)2", "co_reactants": ["SiH3N(CH3)2"], "abbreviations": {"tmm": "trimethylenemethane, C4H6"}, "about": "A calculated cycle of thermal atomic layer deposition (ALD), in growth on one face of the film itself, so it says nothing of nucleation on another material. Its values are calculated, and use a measurement only where they say so. The precursor and the process may never have been tried, and volatility wasn't calculated. * marks an adsorbed species, (g) a gas and (s) a solid. Formulas show which atoms are joined, and no multiple bonds.", "caveat": "In rev-vdW-DF2's tests of this slab with Cl, CO and an adatom, a finer k-mesh than the energies' moved an energy of adsorption by up to 0.005 eV (0.3%), a wider cell (where the site was the same) by 0.04 eV (2.4%), and more held layers by 0.09 eV (5.5%), where the percentages are of those energies' mean size. Its outer atoms shift off their symmetric places, in patterns that lie within 0.02 eV a cell of one another. The film is taken to be this form of the crystal, though it may grow in another, or be amorphous.", "series": ["Thermal ALD on tetragonal WSi₂(112) with SiH3N(CH3)2, in which the metal's precursor changes", "Thermal ALD on tetragonal WSi₂(112) from W((CH3)3CN)2(N(CH3)2)2, in which the co-reactant changes", "Thermal ALD from W((CH3)3CN)2(N(CH3)2)2 and SiH3N(CH3)2, in which the film or its face changes"], "conditions": "W((CH3)3CN)2(N(CH3)2)2 at 10 Pa for 2 s, then SiH3N(CH3)2 at 100 Pa for 10 s, each followed by 5 s in vacuum.", "method": {"slab": "The slab was cut from the crystal at rev-vdW-DF2's lattice (a = 3.226, c = 7.858 Å), and is 8.4 Å thick, with its lowest 57% of atoms held and Si outermost. In rev-vdW-DF2 it had the lowest surface energy of 19 endings of 9 low-index faces that aren't polar, each in its smallest cell, at chemical potentials midway between those of the film's equilibria with its two neighbouring solids.", "dft": "Plane-wave PAW DFT in our DFT code. Each adsorbed fragment and each step was calculated alone on a slab about 11 to 14 Å wide. Learned potentials proposed poses and paths, and rev-vdW-DF2 gave the structures and the adsorbates' harmonic vibrations. r²SCAN+rVV10, optB88-vdW and RPBE are single points on those. optB88-vdW is close kin to rev-vdW-DF2, so their agreement shows little. RPBE has no dispersion, and can leave a molecule unbound on those structures, which acts as a false barrier to its landing, so its kinetics means little for bulky precursors.", "network": "The steps were listed by rule: the loss of each ligand, the scissions of small fragments, chosen transfers of H and of ligands, and the ways to volatile products. A step outside that list may be faster. A metal complex or silane that any of our cycles doses is taken only in the pose in which it lands, even where a step makes it on the face. Some have a form that is lower by 0.2 to about 2 eV, so such a step can be far too slow. A larger ligand breaks down only by the one or two routes that a rough search with the learned potential PET-MAD found easiest, and takes H in one order. That choice matters: for one Ru precursor, adding other cycles' carbon fragments cut the growth 7 to 600 times, and the precursor's own deposition thousands of times.", "rates": "Harmonic transition-state theory, on the adsorbates' own modes less a saddle's lowest, with those under 50 cm⁻¹ raised to that, and ideal gases with their full entropy. There's no tunnelling, and equivalent paths count once. Diffusion and a molecule's landing in its adsorbed state are assumed to have no barrier. An atom joins or leaves a solid, with no barrier, as a bare adatom. On a flat face a lone one usually lies well above the solid, so the last ligand may leave more easily at a real step or island. A metal atom can also do so with one of the face's O, as at a kink, and in a further run with one halogen. Either can give etching, which may or may not be real. Where DFT's layers of a compound film's own elements, or of Al or Zn, gather into islands, atoms also pass straight between those and the solids, which can speed etching as well as growth, though a step's values are a lone adatom's. Other atoms first have to leave theirs.", "simulation": "Our own mean-field rate equations, with 15 sites a nm² and nothing fitted to measurements, ran from the clean face for up to 100 cycles. Residues can go on building up for thousands, so even a growth that isn't marked as still changing may later fall, or stop. By-products never return, one with a metal, Si or B but no C or H leaves no faster than its vapour pressure in that functional allows (where it isn't also a reactant, and the calculated solids and 100 Pa of O2 can make it up; RPBE's is often many powers of ten above the others', and can give false etching), and the face keeps its structure. In a cycle, residues stay on top and block the face, and a solid that their chemical potentials favour is only noted. The precursor was also run by itself, on the steps that all its cycles on this face share, and once more with its metal's carbides, nitrides, oxides and phosphides free to grow and one atomic layer of the film within reach. Any carbon of its own can also become graphite, with no barrier, in a third such run, and in no other. In those three its own O, and its N except on a nitride, are crowded as its other fragments are. No other solid has a surface of its own, so the model can miss the growth of an oxide that ends a real window. The cycles ended sooner only where they repeated exactly, or were very slow to integrate. Any others are marked as still changing if their deposit varied by over 5% plus 0.005 atoms a nm² in the last 30, unless they swing. A swing's mean can depend on the time steps. The metal and each calculated compound of the film's two elements can grow, with no barrier to nucleation or to mixing, though a bare metal atom reaches a compound only through its pure solid, and one atomic layer of the earlier film can react in each cycle, or in the whole of a reactant's run by itself. Many windows rest on that depth. Si or B that nothing takes up stays adsorbed, so its dose limits itself by assumption. Bare foreign adatoms that are under 1e-20 a site name no solid, unless the face also holds islands of them, or bare carbon chains.", "crowding": "A fragment's binding weakens as in DFT's layers of it, or of one with the same two or more atoms other than H, and steeply beyond the densest, which a small cell can make too sharp for a large ligand. Any other, and NH3, is raised by the layer's spreading pressure times its van der Waals footprint, and if it's volatile by at most its binding. Any attraction in DFT's layers is left out, unless single atoms gather into islands. A gas with a calculated vapour pressure counts as volatile above 1e-4 Pa, a sharp switch that can itself start or stop the growth. Only this cycle's own layers lend their curves, so another cycle on this face may crowd the same fragment differently. A molecule that may lie on top of the layer takes almost no room, so one that evaporates slowly can pile up past a layer. A metal complex's saddle is raised as its reactants are, and any other by the mean of its two sides. There are no hydrogen bonds between unlike species, so NH3 and H2O are hindered too much. In 5678 of our rev-vdW-DF2 calculations of a fragment or a saddle in a layer of another, made after this rule was chosen, the mean rise was 0.52 eV, and 0.80 eV by this rule, whose mean error was 0.50 eV (77% of the rises' mean size). 40% of those layers were of O, CO, Cl or F, and 75% on pure metals. A full layer can jam, since a step's products need their whole size in it, which can give a false lack of growth. Growth can be very sensitive to those sizes: making one residue 7% smaller cut one cycle's a hundredfold, and giving fragments that differ only in H their own sizes, in place of one, moved some onsets by over 200 K, in several functionals alike. The model also assumes that H crowds only H, that bare metal atoms crowd only each other, that a co-reactant's own O, N, halogen, Si, B, Al or Zn species crowd only each other (but for O beside a halide or oxide precursor), and that all the rest crowd each other. In DFT's layers those groups do crowd each other. The assumption stands in for a real layer's defects and for reactions on top of it, so the groups' amounts can add up to more than a real face holds. One further run has a single group. Where a layer was calculated in two cells, and its lone fragment binds more strongly in the wider one than in the narrower, that gain is left out, as is any smaller repulsion."}, "checks_against_measurements": ["This model missed our pass mark against published processes (70% of each outcome right, and temperatures within 50 K, better than guessing their median and 75% in order). So did an earlier version, whose cases guided its changes. It ran at its own doses, on flat faces, and is fitted to no case, but wasn't built blind to any. Growth counted, self-limited or not, at any temperature that the paper tried, unless one foreign solid stayed favoured. The figures are rev-vdW-DF2's. Its new cases are too few for a pass. Of 6 processes that grew the metal, it grew it in 3, but all of those are just old cases with one more dose. In 6 that grew an oxide or a nitride, it grew no metal, but nothing else either. For 7 precursors, its temperatures of decomposition were a mean 219 K from the published ones (42% of the absolute temperature; +162 K with its sign), or 120 K (23%; +40 K) if their carbon can become graphite, against 85 K for guessing their median. Many of the published ones are only upper bounds, and one is disputed. On the old cases, which are no test of the changes, it grew the metal in 19 of the 24 that did (RPBE in 4, and rev-vdW-DF2 in 2 if every adsorbate crowds every other), and wrongly in 3 of the 11 that didn't. It was off by 78 K (16%; +58 K) in 18 lowest reported temperatures of growth, against 47 K for guessing, and by 267 K (50%; +255 K) in 8 of decomposition, or 126 K (24%; +37 K) with graphite, against 86 K. Temperatures outside 50 to 650 °C count as those ends, and without graphite 9 of the 15 precursors didn't decompose below 650 °C. Most of the processes that grew the metal burn the ligands of Ru, Rh or Ir, and none confirms the model's growth from a chloride, or of a silicide or an aluminide.", "Against the tabulated enthalpies of 26 whole reactions of 12 precursors (halides, carbonyls and RuO₄), for each molecule of precursor, the mean absolute error was 1.57 eV (47% of the mean size) in rev-vdW-DF2, 1.59 (47%) in r²SCAN+rVV10, 1.94 (57%) in optB88-vdW and 1.76 (52%) in RPBE. Every one was too far uphill in every method, so the methods' spread doesn't show this error. VASP repeated three of them in all but RPBE, and was a further 0.05 to 0.36 eV uphill (2% to 13% of the error). In rev-vdW-DF2, 93 differences between them of over 0.3 eV (5.1 on average) were 15% off, and 95% had the right sign. So rev-vdW-DF2 missed our pass mark (0.5 eV and 15%). For 3 that burn two precursors' ligands, the mean absolute error was 5.53 eV (8.9% of the mean size) in rev-vdW-DF2, 4.46 (7.1%) in r²SCAN+rVV10, 5.67 (9.1%) in optB88-vdW and 4.88 (7.8%) in RPBE. So rev-vdW-DF2 missed our pass mark (the same).", "Against 15 barriers of small molecules on Ru, Rh, Ir and NiAl, derived from measurements (three are those of functionals that match molecular beams, one of them RPBE), the mean absolute error was 0.41 eV (46% of the mean size) in rev-vdW-DF2, 0.50 (55%) in r²SCAN+rVV10, 0.35 (39%) in optB88-vdW and 0.16 (18%) in RPBE. On average rev-vdW-DF2 put the 7 from the gas 0.56 eV (77%) too low, the 5 splittings on the surface 0.29 eV (31%) too low and the 3 recombinations 0.28 eV (22%) too high. In rev-vdW-DF2, 29 differences between them of over 0.2 eV (0.87 on average) were 58% off, and 86% had the right sign. So rev-vdW-DF2 missed our pass mark (0.2 eV and 25%, with differences under 50% off and 85% right in sign). RPBE met it. Trends between faces are barely tested. No measured case had a halogen, a precursor or a large ligand, or was on Mo or a silicide.", "Against 9 binding energies of H, O and small molecules on Ru, Rh and Ir, derived from measurements, the mean absolute error was 0.33 eV (29% of the mean size) in rev-vdW-DF2, 0.49 (43%) in r²SCAN+rVV10, 0.33 (29%) in optB88-vdW and 0.29 (25%) in RPBE. In rev-vdW-DF2, all of them were too strong. RPBE's error is mostly that of NH₃ and two alkanes, which it binds too weakly or not at all. In rev-vdW-DF2, 7 differences between them of over 0.2 eV (0.61 on average) were 25% off, and 100% had the right sign. So rev-vdW-DF2 missed our pass mark (0.2 eV and 25%, with differences under 50% off and 85% right in sign). Trends between faces are barely tested. No measured case had a halogen, a precursor or a large ligand, or was on Mo or a compound."], "this_network": {"fragments": 80, "steps": {"with a saddle": 119, "with no saddle on their lowest proposed path": 3, "with an estimated top": 2, "left out for want of a value": 1}, "layers": 17, "left_out": ["W((CH3)3CN)2(N(CH3)2)2* + H* → W((CH3)3CN)2(N(CH3)2)* + HN(CH3)2*"]}, "how_steps_are_given": "Each functional's list is the reaction energy and the barrier (electronic, in eV), and log10 of the rate constant per second at 200, 300 and 400 °C. All are for the bare face, and count from reactants that lie apart, so crowding changes them. A rate is the constant times each reactant's coverage, and a landing's is for one site at its dose's pressure. The bonds and the prefactor are rev-vdW-DF2's, and the prefactor goes with the electronic barrier at 300 °C. The lists of fastest steps rank only scissions, chosen transfers and desorption, and not additions or most other reverse steps, which may be faster.", "cycle": {"simulation": "rev-vdW-DF2's at 350 °C", "outcome": "growth, off the film's composition, with solid Si3N4 favoured; the deposit rises steeply with a longer dose of W((CH3)3CN)2(N(CH3)2)2, to several layers", "its last cycle's balance for each W atom, to two figures, without traces but with side reactions, which an endless supply of gas can make huge": "W((CH3)3CN)2(N(CH3)2)2(g) → W(s) + 0.046 (CH3)3CNH2(g) + 1.5 CH3C(CH2)CH3(g) + 2 CH3NCH2(g) + 1.7 HCN(g) + 2.8 H2(g) + 0.11 N2(g)", "route": "One closed route along that cycle's net flows, for one unit of W. Others run beside it, so its net reaction needn't be the balance. On balance this route takes up no SiH3N(CH3)2.", "net": {"reaction": "W((CH3)3CN)2(N(CH3)2)2(g) → W(s) + 3/2 CH3C(CH2)CH3(g) + 2 CH3NCH2(g) + 2 HCN(g) + 3 H2(g)", "electronic energy, and free energy at 200, 300 and 400 °C with each gas at 1 bar, in eV": {"rev-vdW-DF2": [7.47, 1.12, 0.01, -1.1], "r²SCAN+rVV10": [8.1, 1.75, 0.64, -0.47], "optB88-vdW": [7.51, 1.16, 0.06, -1.06], "RPBE": [5.95, -0.4, -1.51, -2.62]}, "agreement": "The functionals disagree on the sign at 300 °C, where they differ by up to 2.15 eV, or 387% of its mean size.", "by_other_methods": {"about": "Enthalpy at 298 K, partly from measurement. The gases and the solid's free atoms are in each method, in Gaussians, with rev-vdW-DF2's vibrations. The atoms condense by their elements' measured enthalpies of sublimation (CRC Handbook, 2000), and a compound forms from its elements in rev-vdW-DF2. It has no spin–orbit coupling, whose lowering of a heavy atom would put deposition further downhill. No rate or simulation uses it. Against the tabulated enthalpies of 12 reductions of gaseous halides and oxides by H₂, the mean absolute error was 0.46 eV (20% of the mean size) in ωB97M-V, 0.55 (23%) in ωB97M(2) and 0.35 (15%) in CCSD(T). So ωB97M-V missed our pass mark (0.5 eV and 15%). On the 26 reactions by which the slabs' methods were checked, the mean absolute error was 0.72 eV (21% of the mean size) in ωB97M-V, 0.85 (25%) in ωB97M(2) and 0.32 (9.4%) in CCSD(T). On the 3 that burn ligands, the mean absolute error was 1.68 eV (2.7% of the mean size) in ωB97M-V, 1.68 (2.7%) in ωB97M(2) and 0.32 (2.1%) in CCSD(T) (on the 1 that gave a value). No scored case had Rh or Ir.", "enthalpy_at_25_°C_eV": {"ωB97M-V": 5.73, "ωB97M(2)": 6.68}}}, "doses": [{"dose": "W((CH3)3CN)2(N(CH3)2)2", "sum": "W((CH3)3CN)2(N(CH3)2)2(g) → 3/4 W(s) + 1/4 W(CH3C(CH2)(CH3)N)((CH3)3CN)* + 3/2 CH3C(CH2)CH3(g) + 2 CH3NCH2(g) + 15/8 H2(g) + 3/2 N*", "steps": [{"step": "W((CH3)3CN)2(N(CH3)2)2(g) → W((CH3)3CN)2(N(CH3)2)2*", "rev-vdW-DF2": [-3.12, 0.0, 3.6, 3.6, 3.5], "r²SCAN+rVV10": [-3.61, 0.0, 3.6, 3.6, 3.5], "optB88-vdW": [-3.26, 0.0, 3.6, 3.6, 3.5], "RPBE": [-0.03, 0.0, -7.6, -7.3, -7.2]}, {"step": "W((CH3)3CN)2(N(CH3)2)2* → W((CH3)3CN)2(N(CH3)2)* + N(CH3)2*", "rev-vdW-DF2": [-1.16, 0.34, 9.9, 10.5, 10.9], "r²SCAN+rVV10": [-1.18, 0.41, 9.1, 9.8, 10.4], "optB88-vdW": [-1.04, 0.29, 10.4, 10.9, 11.3], "RPBE": [-1.46, 0.21, 11.2, 11.6, 11.8], "bonds_at_the_saddle": "W–N 3.56 Å", "log10_prefactor": 13.5}, {"step": "W((CH3)3CN)2(N(CH3)2)* → W((CH3)3CN)2* + N(CH3)2*", "rev-vdW-DF2": [-0.6, 0.32, 10.7, 11.2, 11.6], "r²SCAN+rVV10": [-0.65, 0.4, 9.8, 10.5, 11.0], "optB88-vdW": [-0.68, 0.31, 10.8, 11.3, 11.7], "RPBE": [-1.02, 0.16, 12.4, 12.6, 12.8], "bonds_at_the_saddle": "W–N 2.91 Å", "log10_prefactor": 14.0}, {"step": "W((CH3)3CN)2* → W(CH3C(CH2)(CH3)N)((CH3)3CN)* + H*", "rev-vdW-DF2": [-0.76, 1.51, -1.8, 0.7, 2.5], "r²SCAN+rVV10": [-0.84, 1.53, -2.1, 0.5, 2.3], "optB88-vdW": [-0.66, 1.71, -3.9, -1.0, 1.0], "RPBE": [-0.75, 1.61, -2.9, -0.2, 1.8], "bonds_at_the_saddle": "C–H 1.50 Å", "log10_prefactor": 14.0}, {"step": "W(CH3C(CH2)(CH3)N)((CH3)3CN)* → W((CH3)3CN)* + CH3C(CH2)(CH3)N*", "times": "3/4", "rev-vdW-DF2": [0.2, 1.7, -5.0, -1.9, 0.3], "r²SCAN+rVV10": [0.21, 1.74, -5.5, -2.3, 0.0], "optB88-vdW": [0.23, 1.69, -5.0, -1.8, 0.4], "RPBE": [-0.01, 1.73, -5.4, -2.2, 0.0], "bonds_at_the_saddle": "W–N 3.06 Å", "log10_prefactor": 13.0}, {"step": "W((CH3)3CN)* → W* + (CH3)3CN*", "times": "3/4", "note": "Its lowest proposed path had no saddle. Any further barrier is the height of a pose on that path over the lowest one.", "rev-vdW-DF2": [0.88, -1.9, 0.7, 2.4], "r²SCAN+rVV10": [0.94, 1.33, -1.6, 0.9, 2.6], "optB88-vdW": [0.88, 1.33, -1.6, 0.9, 2.7], "RPBE": [1.71, 2.06, -9.4, -5.6, -2.8], "log10_prefactor": 12.6}, {"step": "(CH3)3CN* → CH3C(CH2)(CH3)N* + H*", "times": "3/4", "rev-vdW-DF2": [-0.52, 1.68, -3.1, -0.3, 1.8], "r²SCAN+rVV10": [-0.66, 1.56, -1.8, 0.8, 2.7], "optB88-vdW": [-0.52, 1.67, -3.0, -0.2, 1.8], "RPBE": [-0.52, 1.69, -3.1, -0.3, 1.7], "bonds_at_the_saddle": "C–H 1.95 Å", "log10_prefactor": 14.6}, {"step": "CH3C(CH2)(CH3)N* → CH3C(CH2)CH3* + N*", "times": "3/2", "rev-vdW-DF2": [0.11, 0.71, 7.0, 8.3, 9.1], "r²SCAN+rVV10": [0.12, 0.78, 6.3, 7.7, 8.6], "optB88-vdW": [0.07, 0.65, 7.7, 8.8, 9.6], "RPBE": [-0.02, 0.47, 9.5, 10.3, 10.9], "bonds_at_the_saddle": "C–N 2.64 Å", "log10_prefactor": 14.5}, {"step": "CH3C(CH2)CH3* → CH3C(CH2)CH3(g)", "times": "3/2", "rev-vdW-DF2": [1.26, 1.26, 5.3, 7.4, 9.0], "r²SCAN+rVV10": [1.43, 1.43, 3.5, 6.0, 7.7], "optB88-vdW": [1.26, 1.26, 5.2, 7.4, 8.9], "RPBE": [0.29, 0.29, 13.0, 13.1, 13.1], "log10_prefactor": 18.5}, {"step": "N(CH3)2* → CH3NCH2* + H*", "times": "2", "rev-vdW-DF2": [0.25, 1.16, 1.3, 3.2, 4.6], "r²SCAN+rVV10": [0.22, 1.2, 0.9, 2.9, 4.3], "optB88-vdW": [0.2, 1.19, 1.0, 3.0, 4.3], "RPBE": [0.4, 1.34, -0.6, 1.6, 3.2], "bonds_at_the_saddle": "C–H 1.75 Å", "log10_prefactor": 13.4}, {"step": "CH3NCH2* → CH3NCH2(g)", "times": "2", "rev-vdW-DF2": [1.72, 1.72, 0.4, 3.4, 5.5], "r²SCAN+rVV10": [1.87, 1.87, -1.3, 2.0, 4.3], "optB88-vdW": [1.79, 1.79, -0.3, 2.8, 5.0], "RPBE": [0.93, 0.93, 8.8, 10.3, 11.4], "log10_prefactor": 18.5}, {"step": "2 H* → H2*", "times": "15/8", "rev-vdW-DF2": [1.08, 1.73, -4.5, -1.4, 0.8], "r²SCAN+rVV10": [1.31, 1.92, -6.5, -3.0, -0.6], "optB88-vdW": [1.08, 1.8, -5.2, -2.0, 0.3], "RPBE": [1.06, 1.8, -5.1, -1.9, 0.3], "bonds_at_the_saddle": "H–H 0.95 Å", "log10_prefactor": 13.8}, {"step": "H2* → H2(g)", "times": "15/8", "rev-vdW-DF2": [0.06, 0.06, 11.3, 11.2, 11.2], "r²SCAN+rVV10": [0.06, 0.06, 11.4, 11.3, 11.2], "optB88-vdW": [0.08, 0.08, 11.1, 11.1, 11.1], "RPBE": [-0.02, 0.0, 12.2, 12.0, 11.8], "log10_prefactor": 11.8}, {"step": "W* → W(s)", "times": "3/4", "reaction_energy_eV": {"rev-vdW-DF2": -1.45, "r²SCAN+rVV10": -1.53, "optB88-vdW": -1.44, "RPBE": -1.31}}]}, {"dose": "SiH3N(CH3)2", "sum": "1/4 W(CH3C(CH2)(CH3)N)((CH3)3CN)* + 3/2 N* → 1/4 W(s) + 2 HCN(g) + 9/8 H2(g)", "steps": [{"step": "W(CH3C(CH2)(CH3)N)((CH3)3CN)* → W((CH3)3CN)* + CH3C(CH2)(CH3)N*", "times": "1/4", "values": "as above"}, {"step": "W((CH3)3CN)* → W* + (CH3)3CN*", "times": "1/4", "values": "as above"}, {"step": "(CH3)3CN* → CH3C(CH2)(CH3)N* + H*", "times": "1/4", "values": "as above"}, {"step": "CH3C(CH2)(CH3)N* → CH3C(CH2)CH3* + N*", "times": "1/2", "values": "as above"}, {"step": "CH3C(CH2)CH3* → CH3C(CH2)CH2* + H*", "times": "1/2", "rev-vdW-DF2": [-0.36, 0.66, 8.1, 9.1, 9.8], "r²SCAN+rVV10": [-0.39, 0.74, 7.4, 8.5, 9.3], "optB88-vdW": [-0.36, 0.66, 8.2, 9.2, 9.9], "RPBE": [-0.33, 0.49, 10.0, 10.7, 11.2], "bonds_at_the_saddle": "C–H 1.38 Å", "log10_prefactor": 15.0}, {"step": "CH3C(CH2)CH2* → tmm* + H*", "times": "1/2", "rev-vdW-DF2": [-0.21, 1.02, 3.3, 5.0, 6.2], "r²SCAN+rVV10": [-0.31, 1.07, 2.7, 4.5, 5.8], "optB88-vdW": [-0.27, 0.95, 4.0, 5.6, 6.7], "RPBE": [-0.29, 0.97, 3.8, 5.4, 6.5], "bonds_at_the_saddle": "C–H 1.46 Å", "log10_prefactor": 13.9}, {"step": "tmm* → CH2C(CH)CH2* + H*", "times": "1/2", "rev-vdW-DF2": [0.12, 1.27, 0.7, 2.9, 4.4], "r²SCAN+rVV10": [0.01, 1.28, 0.7, 2.8, 4.3], "optB88-vdW": [0.18, 1.37, -0.2, 2.1, 3.7], "RPBE": [0.32, 1.46, -1.2, 1.2, 3.0], "bonds_at_the_saddle": "C–H 1.60 Å", "log10_prefactor": 14.1}, {"step": "CH2C(CH)CH2* → CH2CCH2* + CH*", "times": "1/2", "rev-vdW-DF2": [0.17, 1.43, -1.4, 1.2, 2.9], "r²SCAN+rVV10": [0.16, 1.49, -2.0, 0.6, 2.5], "optB88-vdW": [0.15, 1.44, -1.5, 1.1, 2.9], "RPBE": [0.06, 1.55, -2.6, 0.1, 2.0], "bonds_at_the_saddle": "C–C 2.22 Å", "log10_prefactor": 13.7}, {"step": "CH2CCH2* → CH2C* + CH2*", "times": "1/2", "rev-vdW-DF2": [-0.09, 0.67, 5.8, 7.0, 7.9], "r²SCAN+rVV10": [-0.21, 0.58, 6.7, 7.8, 8.5], "optB88-vdW": [-0.08, 0.71, 5.3, 6.6, 7.5], "RPBE": [0.15, 0.88, 3.6, 5.2, 6.3], "bonds_at_the_saddle": "C–C 2.05 Å", "log10_prefactor": 12.9}, {"step": "CH2C* → CHC* + H*", "times": "1/2", "rev-vdW-DF2": [-0.21, 1.05, 3.0, 4.8, 6.0], "r²SCAN+rVV10": [-0.32, 1.07, 2.9, 4.6, 5.9], "optB88-vdW": [-0.22, 1.11, 2.4, 4.2, 5.5], "RPBE": [-0.24, 1.09, 2.6, 4.4, 5.7], "bonds_at_the_saddle": "C–H 1.44 Å", "log10_prefactor": 14.0}, {"step": "CH2* + N* → CH2N*", "times": "1/2", "rev-vdW-DF2": [0.44, 1.41, -2.0, 0.6, 2.5], "r²SCAN+rVV10": [0.52, 1.58, -3.8, -0.9, 1.2], "optB88-vdW": [0.46, 1.48, -2.7, 0.1, 2.0], "RPBE": [0.4, 1.45, -2.4, 0.3, 2.2], "bonds_at_the_saddle": "C–N 1.79 Å", "log10_prefactor": 13.0}, {"step": "CH2N* → HCN* + H*", "times": "1/2", "rev-vdW-DF2": [0.19, 1.31, 1.0, 3.1, 4.7], "r²SCAN+rVV10": [0.14, 1.43, -0.3, 2.1, 3.8], "optB88-vdW": [0.23, 1.37, 0.3, 2.6, 4.2], "RPBE": [0.27, 1.45, -0.5, 1.9, 3.7], "bonds_at_the_saddle": "C–H 1.64 Å", "log10_prefactor": 14.7}, {"step": "CHC* + H* → C2H2*", "times": "1/2", "rev-vdW-DF2": [0.38, 1.27, 0.1, 2.4, 4.0], "r²SCAN+rVV10": [0.39, 1.35, -0.8, 1.7, 3.4], "optB88-vdW": [0.41, 1.32, -0.5, 1.9, 3.6], "RPBE": [0.39, 1.3, -0.2, 2.1, 3.8], "bonds_at_the_saddle": "C–H 1.74 Å", "log10_prefactor": 13.6}, {"step": "C2H2* → 2 CH*", "times": "1/2", "rev-vdW-DF2": [-0.7, 0.96, 3.4, 5.1, 6.4], "r²SCAN+rVV10": [-0.74, 1.05, 2.5, 4.4, 5.7], "optB88-vdW": [-0.75, 0.95, 3.6, 5.3, 6.5], "RPBE": [-0.67, 1.0, 3.0, 4.8, 6.1], "bonds_at_the_saddle": "C–C 2.19 Å", "log10_prefactor": 13.6}, {"step": "CH* + N* → HCN*", "times": "3/2", "rev-vdW-DF2": [0.98, 1.93, -7.2, -3.6, -1.1], "r²SCAN+rVV10": [1.05, 2.03, -8.2, -4.5, -1.8], "optB88-vdW": [1.05, 1.96, -7.4, -3.8, -1.3], "RPBE": [0.98, 1.92, -7.1, -3.5, -1.0], "bonds_at_the_saddle": "C–N 2.12 Å", "log10_prefactor": 13.4}, {"step": "HCN* → HCN(g)", "times": "2", "rev-vdW-DF2": [1.6, 1.6, 1.1, 3.9, 5.9], "r²SCAN+rVV10": [1.77, 1.77, -0.8, 2.3, 4.6], "optB88-vdW": [1.53, 1.53, 1.8, 4.5, 6.4], "RPBE": [0.82, 0.82, 9.3, 10.8, 11.7], "log10_prefactor": 18.0}, {"step": "2 H* → H2*", "times": "9/8", "values": "as above"}, {"step": "H2* → H2(g)", "times": "9/8", "values": "as above"}, {"step": "W* → W(s)", "times": "1/4", "values": "as above"}]}]}, "competing_reactions": {"fastest_steps_of_each_reactant_and_ligand": {"W((CH3)3CN)2(N(CH3)2)2*": [{"step": "W((CH3)3CN)2(N(CH3)2)2* → W((CH3)3CN)2(N(CH3)2)* + N(CH3)2*", "values": "as above"}, {"step": "W((CH3)3CN)2(N(CH3)2)2* → W((CH3)3CN)2(CH3NCH2)(N(CH3)2)* + H*", "rev-vdW-DF2": [-0.06, 1.73, -3.4, -0.5, 1.6], "r²SCAN+rVV10": [-0.12, 1.91, -5.3, -2.0, 0.3], "optB88-vdW": [-0.01, 1.78, -3.9, -0.9, 1.2], "RPBE": [0.02, 1.92, -5.5, -2.2, 0.1], "bonds_at_the_saddle": "C–H 1.80 Å", "log10_prefactor": 14.7}, {"step": "W((CH3)3CN)2(N(CH3)2)2* → W(CH3C(CH2)(CH3)N)((CH3)3CN)(N(CH3)2)2* + H*", "rev-vdW-DF2": [-0.57, 1.73, -3.8, -0.9, 1.2], "r²SCAN+rVV10": [-0.66, 1.73, -3.8, -0.9, 1.2], "optB88-vdW": [-0.57, 1.84, -4.9, -1.8, 0.4], "RPBE": [-0.19, 1.96, -6.3, -2.9, -0.6], "bonds_at_the_saddle": "C–H 1.52 Å", "log10_prefactor": 14.3}, {"step": "W((CH3)3CN)2(N(CH3)2)2* → W((CH3)3CN)2(N(CH3)2)2(g)", "rev-vdW-DF2": [3.12, 3.12, -8.7, -3.2, 0.7], "r²SCAN+rVV10": [3.61, 3.61, -14.0, -7.5, -3.0], "optB88-vdW": [3.26, 3.26, -10.3, -4.4, -0.4], "RPBE": [0.03, 0.03, 13.0, 13.1, 13.1], "log10_prefactor": 24.3}], "SiH3N(CH3)2*": [{"step": "SiH3N(CH3)2* → SiH2N(CH3)2* + H*", "rev-vdW-DF2": [-1.08, 0.35, 8.9, 9.4, 9.7], "r²SCAN+rVV10": [-1.2, 0.39, 8.4, 9.0, 9.4], "optB88-vdW": [-1.0, 0.41, 8.2, 8.8, 9.2], "RPBE": [-1.12, 0.39, 8.5, 9.1, 9.5], "bonds_at_the_saddle": "Si–H 1.71 Å", "log10_prefactor": 12.4}, {"step": "SiH3N(CH3)2* → N(CH3)2* + SiH3*", "rev-vdW-DF2": [-0.57, 0.61, 6.3, 7.4, 8.2], "r²SCAN+rVV10": [-0.62, 0.7, 5.3, 6.6, 7.4], "optB88-vdW": [-0.61, 0.64, 5.9, 7.1, 7.9], "RPBE": [-0.98, 0.63, 6.1, 7.2, 8.0], "bonds_at_the_saddle": "N–Si 2.19 Å", "log10_prefactor": 12.7}, {"step": "SiH3N(CH3)2* → SiH3N(CH3)2(g)", "rev-vdW-DF2": [1.31, 1.31, 5.0, 7.2, 8.7], "r²SCAN+rVV10": [1.43, 1.43, 3.8, 6.2, 7.9], "optB88-vdW": [1.33, 1.33, 4.8, 7.0, 8.6], "RPBE": [0.24, 0.24, 13.0, 13.1, 13.1], "log10_prefactor": 18.8}], "(CH3)3CN*": [{"step": "(CH3)3CN* → CH3C(CH3)CH3* + N*", "rev-vdW-DF2": [-0.66, -0.2, 2.4, 4.2], "r²SCAN+rVV10": [-0.71, 1.48, -0.4, 2.3, 4.1], "optB88-vdW": [-0.72, 1.38, 0.7, 3.2, 4.9], "RPBE": [-0.87, 1.05, 4.2, 6.0, 7.3], "bonds_at_the_saddle": "C–N 2.89 Å", "log10_prefactor": 15.3}, {"step": "(CH3)3CN* → CH3C(CH2)(CH3)N* + H*", "values": "as above"}], "N(CH3)2*": [{"step": "N(CH3)2* → CH3NCH2* + H*", "values": "as above"}]}, "the_precursor_alone": {"about": "One dose and purge of the precursor on the clean face at 400 °C, in rev-vdW-DF2's simulation.", "gases_given_off_less_taken_up_per_nm2": {"CH3C(CH2)CH3(g)": 5.7, "CH3NCH2(g)": 5.6, "H2(g)": 5.5, "W((CH3)3CN)2(N(CH3)2)2(g)": -2.8, "HN(CH3)2(g)": 0.027, "CH3CH(CH3)CH3(g)": 0.0069, "HCN(g)": 0.0066}, "left_on_each_nm2": {"N*": 5.7, "H*": 0.27}, "one_of_its_routes": "W((CH3)3CN)2(N(CH3)2)2(g) → W(s) + 2 CH3C(CH2)CH3(g) + 2 CH3NCH2(g) + 2 H2(g) + 2 N*", "steps": [{"step": "W((CH3)3CN)2(N(CH3)2)2(g) → W((CH3)3CN)2(N(CH3)2)2*", "values": "as above"}, {"step": "W((CH3)3CN)2(N(CH3)2)2* → W((CH3)3CN)2(N(CH3)2)* + N(CH3)2*", "values": "as above"}, {"step": "W((CH3)3CN)2(N(CH3)2)* → W((CH3)3CN)2* + N(CH3)2*", "values": "as above"}, {"step": "W((CH3)3CN)2* → W(CH3C(CH2)(CH3)N)((CH3)3CN)* + H*", "values": "as above"}, {"step": "W(CH3C(CH2)(CH3)N)((CH3)3CN)* → W((CH3)3CN)* + CH3C(CH2)(CH3)N*", "values": "as above"}, {"step": "W((CH3)3CN)* → W* + (CH3)3CN*", "values": "as above"}, {"step": "CH3C(CH2)(CH3)N* → CH3C(CH2)CH3* + N*", "values": "as above"}, {"step": "(CH3)3CN* → CH3C(CH3)CH3* + N*", "values": "as above"}, {"step": "CH3C(CH3)CH3* → CH3C(CH2)CH3* + H*", "rev-vdW-DF2": [0.25, 1.76, -5.0, -2.0, 0.2], "r²SCAN+rVV10": [0.17, 1.85, -5.9, -2.7, -0.5], "optB88-vdW": [0.28, 1.87, -6.1, -2.9, -0.6], "RPBE": [0.34, 1.98, -7.3, -3.9, -1.5], "bonds_at_the_saddle": "C–H 1.65 Å", "log10_prefactor": 13.6}, {"step": "CH3C(CH2)CH3* → CH3C(CH2)CH3(g)", "times": "2", "values": "as above"}, {"step": "N(CH3)2* → CH3NCH2* + H*", "times": "2", "values": "as above"}, {"step": "CH3NCH2* → CH3NCH2(g)", "times": "2", "values": "as above"}, {"step": "2 H* → H2*", "times": "2", "values": "as above"}, {"step": "H2* → H2(g)", "times": "2", "values": "as above"}, {"step": "W* → W(s)", "values": "as above"}]}, "by_thermodynamics": {"about": "Each reactant's most favourable overall reaction by itself or with the film, whatever its rate, among the calculated solids and this network's gases, by rev-vdW-DF2's free energy at 300 °C.", "W((CH3)3CN)2(N(CH3)2)2": {"reaction": "14/3 WSi2(s) + W((CH3)3CN)2(N(CH3)2)2(g) → Si3N4(s) + 19/3 SiC(s) + 17/3 WC(s) + 15 H2(g)", "electronic energy, and free energy at 200, 300 and 400 °C with each gas at 1 bar, in eV": {"rev-vdW-DF2": [-4.78, -15.0, -16.43, -17.9], "r²SCAN+rVV10": [-4.77, -14.98, -16.42, -17.88], "optB88-vdW": [-6.27, -16.49, -17.93, -19.39], "RPBE": [0.55, -9.67, -11.1, -12.57]}, "agreement": "The functionals agree on the sign at 300 °C, where they differ by up to 6.83 eV, or 44% of its mean size."}, "SiH3N(CH3)2": {"reaction": "7/12 WSi2(s) + SiH3N(CH3)2(g) → 1/4 Si3N4(s) + 17/12 SiC(s) + 7/12 WC(s) + 9/2 H2(g)", "electronic energy, and free energy at 200, 300 and 400 °C with each gas at 1 bar, in eV": {"rev-vdW-DF2": [-1.58, -3.85, -4.18, -4.51], "r²SCAN+rVV10": [-1.62, -3.89, -4.21, -4.55], "optB88-vdW": [-1.8, -4.07, -4.4, -4.74], "RPBE": [-0.4, -2.67, -3.0, -3.33]}, "agreement": "The functionals agree on the sign at 300 °C, where they differ by up to 1.40 eV, or 35% of its mean size."}}, "decomposition_in_the_gas": {"method": "Single points in Gaussian bases in our DFT code, on PBE0-D3(BJ) structures, for the single steps that a search with the learned potential OrbMol-v2 found likeliest. Saddles have transition-state theory's rates, and bonds that break without one a ceiling, from rejoining at every collision. The rates are for 10 Pa of the vapour in 100 Pa of N2, and are forward ones alone, so less is lost where the products rejoin. Surfaces, chains and routes of several steps aren't counted, and can be far faster. Against 5 measured rates of silanes' and aluminium alkyls' eliminations at high pressure, the rates were off by a mean factor of 18.1 in ωB97M-V, 19.8 in PBE0-D3(BJ) and 86.0 in r²SCAN-D4. As free-energy barriers, in ωB97M-V, 8 differences between them of over 0.2 eV (0.68 on average) were 29% off, and 100% had the right sign. So ωB97M-V missed our pass mark (tenfold, with differences under 50% off and 85% right in sign). No transition metal's rate was checked, nor the slowing at low pressure. These rates aren't in the simulation.", "W((CH3)3CN)2(N(CH3)2)2": {"fastest_at_400_°C": "W((CH3)3CN)2(N(CH3)2)2 → W((CH3)3CN)2(CH3NCH2) + HN(CH3)2", "log10 of the calculated channels' forward rate per second at 200, 300 and 400 °C": {"ωB97M-V": [-10.3, -5.3, -1.9], "PBE0-D3(BJ)": [-10.3, -5.1, -1.4], "r²SCAN-D4": [-8.5, -3.5, -0.1], "ωB97M(2)": [-10.2, -5.3, -1.8]}}, "SiH3N(CH3)2": {"fastest_at_400_°C": "SiH3N(CH3)2 → SiHN(CH3)2 + H2", "log10 of the calculated channels' forward rate per second at 200, 300 and 400 °C": {"ωB97M-V": [-14.8, -9.8, -6.3], "PBE0-D3(BJ)": [-13.4, -8.7, -5.3], "r²SCAN-D4": [-12.9, -8.3, -4.9], "ωB97M(2)": [-15.8, -10.6, -7.0], "CCSD(T)": [-15.0, -10.0, -6.5]}}}}, "simulated_growth": {"about": "Simulated every 25 °C. Growth is the metal's atoms a nm² in the last cycle, and counts from 0.15. It's unlimited, as in chemical vapour deposition, if it's over 30 or if a dose of the precursor by itself still deposits over a quarter as much after 200 to 1,900 s of it, on the shared steps, which lack any traps or routes that this cycle's add. That deposit may then still be changing, by tenfold or more. What one reactant deposits otherwise is named at about that share, and etching is a net loss of the metal. Such rates assume an endless supply of gas. Self-limited growth needn't be saturated, since the cycle may clear the residues that stop a reactant by itself. A window is where growth is self-limited, the metal's share of the deposit is within 9 at.% of the film's, the precursor doesn't go on depositing with its residues, and no foreign solid is named. One is named only if it's favoured at the end of every dose (in unlimited growth, of the precursor's), among the elements and the incomplete set of compounds, nearly all binary, that were calculated. The face also has to hold over one atom a nm² of each of its foreign elements, even if only in whole ligands, so a solid may be favoured within a window too. Of several, the one that gains most for each of its atoms is named, though another may be more stable. Wherever growth passed those tests as self-limited, up to five cycles were also run with the precursor's dose 100 times as long, and likewise with that of any co-reactant with Al or Zn. The precursor's part of a deposit is its metal, and that co-reactant's is all the rest. Unless that part was then under 4.5 atoms a nm², or under 7.5 times the usual growth, whole runs followed with the dose 10 and 100 times as long, and one that swings gives its mean. A rise from one length to the next is steep if each usual dose's length adds over 0.15 atoms a nm², and over a quarter of the usual growth. Growth doesn't count as self-limited where that part passes 45 atoms a nm² (80 for the precursor on a metal, with a co-reactant of Si or B, or with one of Al or Zn where the precursor alone deposits under 0.15) with or after a steep rise, even if it then levels off. Where the hundredfold dose gave under 45, but over 13.5 and over 22.5 times the usual growth, a dose 1,000 times as long was run too, which counts only if its own rise is steep. All those runs start from the clean face, which a longer dose can poison sooner, so a rise can be missed. The amounts are given up to 400 °C, and not for the further runs. All four functionals put every checked deposition from a halide, a carbonyl or RuO4 too far uphill, by about half of its enthalpy's mean size, so a lack of growth, or etching, may be false even where they agree.", "doubt": "Any metal from the precursor by itself grows at this compound face's rates, though it would soon cover the face, so such growth may be false. At 350 to 425 °C in rev-vdW-DF2; 375 to 450 °C in r²SCAN+rVV10; 350 to 425 °C in optB88-vdW the deposit rises in step with the precursor's dose, though the precursor alone deposits almost nothing. That run has only the shared steps, and may crowd the precursor's own O, N or Si differently, so either result may be false. The precursor's carbon has no sink in the model's main runs, so any that stays shuts the face, and limits the growth by assumption. A lack of deposition by the precursor alone, or a window's upper end, is therefore no sign that it's stable. In the other limit, if its carbon can also become graphite with no barrier, which may be too easy, the precursor alone first goes on depositing at 600 °C in rev-vdW-DF2. Only bare C atoms and chains become graphite, so any other fragments can jam the face, and delay that by over 100 K. Near or below the simulated amounts of N* and Si*, DFT's layers rebuild the face or react, so their saturation is unsure, and a real face may go on reacting.", "rev-vdW-DF2": {"outcomes": {"50 to 275 °C": "no growth of WSi2, with solid Si3N4 favoured", "300 to 325 °C": "self-limited growth, off the film's composition, with solid Si3N4 favoured", "350 to 425 °C": "growth, off the film's composition, with solid Si3N4 favoured; the deposit rises steeply with a longer dose of W((CH3)3CN)2(N(CH3)2)2, to several layers", "450 to 500 °C": "unlimited growth, off the film's composition, with solid Si3N4 favoured", "525 to 625 °C": "unlimited growth, with solid Si3N4 favoured", "650 °C": "unlimited growth, off the film's composition, with solid Si3N4 favoured"}, "°C": [100, 150, 200, 250, 300, 350, 400], "W in a cycle": [0, 0, 0, 0.015, 0.41, 2.1, 8.0], "Si in a cycle": [0, 0, 0, 0.029, 0, 0, 0.0069], "W from the precursor alone, with no sink for its carbon": [0, 0, 0, 0.0052, 0.019, 0, 0], "W from the precursor alone, if its residues can form solids, and its carbon graphite, with no barrier": [0, 0, 0, 0.0052, 0.029, 0, 0], "atoms a nm² in a cycle with longer doses of W((CH3)3CN)2(N(CH3)2)2": {"325 °C": {"times as long": [1, 10, 100], "W": [1.2, 2.8, 18]}, "350 °C": {"times as long": [1, 10, 100], "W": [2.1, 7.8, 64]}, "375 °C": {"times as long": [1, 10, 100], "W": [3.7, 23, 210], "Si": [0.0071, 0.0071, 0.0071]}, "400 °C": {"times as long": [1, 10, 100], "W": [8.0, 66, 640], "Si": [0.0069, 0.0069, 0.0069]}}, "still_changing_in_the_last_cycle": "275 °C", "C left in broken ligands by its first dose": [0.11, 0.72, 0.8, 6.4, 6.9, 4.9, 0.027], "at_275_°C_where_the_cycles_give_no_growth": {"left_on_each_nm2": {"N*": 12, "H*": 1.8, "W(CH3C(CH2)(CH3)N)((CH3)3CN)*": 1.6, "NH*": 0.17}, "most_limiting_step": "W(CH3C(CH2)(CH3)N)((CH3)3CN)* → W((CH3)3CN)* + CH3C(CH2)(CH3)N*, in the dose and purge of SiH3N(CH3)2. Its barrier on the bare face is 1.70 eV. Made ten times faster both ways, it raises the growth a few cycles later from 0.094 to 0.62, the most of 14 tried that pile up no residue. Over the last 20 of 200 more cycles the mean growth is 0.62 with that haste, and 0.094 without."}}, "r²SCAN+rVV10": {"outcomes": {"50 to 275 °C": "no growth of WSi2, with solid Si3N4 favoured", "300 to 350 °C": "self-limited growth, off the film's composition, with solid Si3N4 favoured", "375 to 450 °C": "growth, off the film's composition, with solid Si3N4 favoured; the deposit rises steeply with a longer dose of W((CH3)3CN)2(N(CH3)2)2, to several layers", "475 to 550 °C": "unlimited growth, off the film's composition, with solid Si3N4 favoured", "575 °C": "unlimited growth, with solid Si3N4 favoured", "600 to 650 °C": "unlimited growth, with solid Si3N4 favoured; a dose converts or removes nearly all of the main solid within reach, so the amounts may depend on that assumed depth"}, "°C": [100, 150, 200, 250, 300, 350, 400], "W in a cycle": [0, 0, 0, 0.0058, 0.18, 1.7, 4.7], "Si in a cycle": [0, 0, 0, 0.011, 0, 0, 0], "W from the precursor alone, with no sink for its carbon": [0, 0, 0, 0, 0.029, 0.028, 0], "W from the precursor alone, if its residues can form solids, and its carbon graphite, with no barrier": [0, 0, 0, 0, 0.02, 0.0053, 0], "atoms a nm² in a cycle with longer doses of W((CH3)3CN)2(N(CH3)2)2": {"325 °C": {"times as long": [1, 10, 100], "W": [0.67, 1.3, 8.0]}, "350 °C": {"times as long": [1, 10, 100], "W": [1.7, 4.2, 30]}, "375 °C": {"times as long": [1, 10, 100], "W": [2.6, 12, 100]}, "400 °C": {"times as long": [1, 10, 100], "W": [4.7, 32, 310]}}, "still_changing_in_the_last_cycle": "275 °C", "C left in broken ligands by its first dose": [0.05, 1.0, 0.81, 5.4, 6.9, 6.6, 2.4], "at_275_°C_where_the_cycles_give_no_growth": {"left_on_each_nm2": {"Si*": 8.6, "N*": 5.7, "H*": 2.5, "W(CH3C(CH2)(CH3)N)((CH3)3CN)*": 1.5}, "most_limiting_step": "The face is still slowly filling with N, of which the doses remove less than they bring."}}, "optB88-vdW": {"outcomes": {"50 to 275 °C": "no growth of WSi2, with solid Si3N4 favoured", "300 to 325 °C": "self-limited growth, off the film's composition, with solid Si3N4 favoured", "350 to 425 °C": "growth, off the film's composition, with solid Si3N4 favoured; the deposit rises steeply with a longer dose of W((CH3)3CN)2(N(CH3)2)2, to several layers", "450 to 550 °C": "unlimited growth, off the film's composition, with solid Si3N4 favoured", "575 to 600 °C": "unlimited growth, with solid Si3N4 favoured", "625 to 650 °C": "unlimited growth, off the film's composition, with solid Si3N4 favoured"}, "°C": [100, 150, 200, 250, 300, 350, 400], "W in a cycle": [0, 0, 0, 0.012, 0.45, 2.2, 8.4], "Si in a cycle": [0, 0, 0, 0.024, 0, 0, 0], "W from the precursor alone, with no sink for its carbon": [0, 0, 0, 0.0052, 0.023, 0.0097, 0], "W from the precursor alone, if its residues can form solids, and its carbon graphite, with no barrier": [0, 0, 0, 0.0052, 0.028, 0.025, 0], "atoms a nm² in a cycle with longer doses of W((CH3)3CN)2(N(CH3)2)2": {"300 °C": {"times as long": [1, 10, 100], "W": [0.45, 0.86, 5.0]}, "325 °C": {"times as long": [1, 10, 100], "W": [1.3, 3.0, 20]}, "350 °C": {"times as long": [1, 10, 100], "W": [2.2, 8.4, 71]}, "375 °C": {"times as long": [1, 10, 100], "W": [3.8, 25, 230]}, "400 °C": {"times as long": [1, 10, 100], "W": [8.4, 71, 690]}}, "still_changing_in_the_last_cycle": "275 °C", "C left in broken ligands by its first dose": [0.33, 0.86, 0.14, 0.25, 3.8, 6.9, 1.9], "at_275_°C_where_the_cycles_give_no_growth": {"left_on_each_nm2": {"N*": 13, "H*": 2.5, "W(CH3C(CH2)(CH3)N)((CH3)3CN)*": 1.4, "NH*": 0.27}, "most_limiting_step": "W(CH3C(CH2)(CH3)N)((CH3)3CN)* → W((CH3)3CN)* + CH3C(CH2)(CH3)N*, in the dose and purge of SiH3N(CH3)2. Its barrier on the bare face is 1.69 eV. Made ten times faster both ways, it raises the growth a few cycles later from 0.1 to 0.4, the most of 16 tried that pile up no residue. Over the last 20 of 200 more cycles the mean growth is 0.4 with that haste, and 0.1 without."}}, "RPBE": {"outcomes": {"50 to 650 °C": "no growth of WSi2"}, "°C": [100, 150, 200, 250, 300, 350, 400], "W in a cycle": [0, 0, 0, 0, 0, 0, 0], "Si in a cycle": [0, 0, 0, 0, 0, 0, 0], "W from the precursor alone, with no sink for its carbon": [0, 0, 0, 0, 0, 0, 0], "W from the precursor alone, if its residues can form solids, and its carbon graphite, with no barrier": [0, 0, 0, 0, 0, 0, 0], "C left in broken ligands by its first dose": [0, 0, 0, 0, 0, 0, 0], "at_400_°C_where_the_cycles_give_no_growth": {"left_on_each_nm2": {"Si*": 5.1}, "most_limiting_step": "W((CH3)3CN)2(N(CH3)2)2* → W((CH3)3CN)2(N(CH3)2)* + N(CH3)2*, in the dose and purge of W((CH3)3CN)2(N(CH3)2)2. Its barrier on the bare face is 0.21 eV. Made ten times faster both ways, it raises the growth a few cycles later from 9.2e-08 to 2.2e-07, the most of 33 tried that pile up no residue. Over the last 20 of 200 more cycles the mean growth is 6.7e-07 with that haste, and 9.8e-08 without."}}, "rev-vdW-DF2, if every adsorbate crowds every other": {"50 to 525 °C": "no growth of WSi2, with solid Si3N4 favoured", "550 to 575 °C": "no growth of WSi2", "600 to 650 °C": "no growth of WSi2; the precursor by itself deposits more if its residues can form W2N"}}, "one_simulated_cycle": {"about": "Cycle 100 of rev-vdW-DF2's simulation at 350 °C, on each nm². Only the largest amounts are given.", "doses": [{"dose": "W((CH3)3CN)2(N(CH3)2)2", "gases_given_off_less_taken_up": {"CH3NCH2(g)": 4.2, "H2(g)": 3.9, "CH3C(CH2)CH3(g)": 2.7, "W((CH3)3CN)2(N(CH3)2)2(g)": -2.1, "HCN(g)": 0.93, "N2(g)": 0.22, "(CH3)3CNH2(g)": 0.088}, "left_after_its_purge": {"N*": 12, "H*": 1.6, "W(CH3C(CH2)(CH3)N)((CH3)3CN)*": 0.6, "NH*": 0.054}, "change_in_solids": {"W(s)": 1.5}}, {"dose": "SiH3N(CH3)2", "gases_given_off_less_taken_up": {"HCN(g)": 2.7, "H2(g)": 2.0, "CH3C(CH2)CH3(g)": 0.45, "(CH3)3CNH2(g)": 0.009}, "left_after_its_purge": {"N*": 10, "H*": 0.95, "CH*": 0.058}, "change_in_solids": {"W(s)": 0.56}}]}, "simulated_window_up_to_400_°C": {"rev-vdW-DF2": "none", "r²SCAN+rVV10": "none", "optB88-vdW": "none", "RPBE": "none", "agreement": "No functional has one.", "rev-vdW-DF2, if every adsorbate crowds every other": "none", "rev-vdW-DF2, if the steps whose tops weren't found have no barrier": "none", "self-limited growth, without the window's other conditions": {"rev-vdW-DF2": "300 to 325 °C", "r²SCAN+rVV10": "300 to 350 °C", "optB88-vdW": "300 to 325 °C", "RPBE": "none"}}}